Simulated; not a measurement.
{"formula": "LaYMgAl", "space_group": "F-43m", "property": "relaxed structure and formation energy", "method": {"name": "r²SCAN", "program": "dft", "known_error": "On alloys and other crystals with few anions or none in our tests, it missed measured formation enthalpies by 0.05 eV per atom and volumes by 1.5% on average. Its competing phases and elements may have used any of our builds. Put on one zero, their energies agreed within 0.13 meV per atom in nine of ten, but about one magnetic run in fifty ended in another state."}, "notes": ["A learned potential took the relaxation's first steps, and DFT finished it. No distortion of lower symmetry was looked for, except any that an order of spins or orbitals brings, so the crystal may be unstable against one.", "The hull is built from a list of measured and predicted phases of these elements, in the same method. Most of those were relaxed by a learned potential and then loosely by DFT, which in a few left the potential's cell as it was.", "In our tests the cohesive energies of 22 transition metals missed by 0.4 eV per atom on average, and a compound carries its elements' errors in proportion.", "The states at the Fermi level are averaged over about 0.1 eV.", "Our list of phases has no other structure of this formula, so none was compared."], "values": {"formation_energy_eV_per_atom": -0.292, "energy_above_hull_meV_per_atom": 15, "cohesive_energy_eV_per_atom": 3.63, "band_gap_eV": 0.0, "states_at_fermi_level_per_eV_per_atom": 0.6, "unenhanced_sommerfeld_coefficient_mJ_per_K2_per_mol_of_atoms": 1.42, "density_g_per_cm3": 4.28, "volume_Å3_per_atom": 27.09, "magnetic_order": "none", "dimensions_of_bonding": 3, "is_polar": false, "nearest_neighbours_Å": {"La–Al": 3.28, "Y–Mg": 3.28}, "neighbours": {"La": "4 Al at 3.28 Å, 4 Mg at 3.28 Å and 6 Y at 3.78 Å", "Y": "4 Mg at 3.28 Å, 4 Al at 3.28 Å and 6 La at 3.78 Å", "Mg": "4 Y at 3.28 Å and 4 La at 3.28 Å", "Al": "4 La at 3.28 Å and 4 Y at 3.28 Å"}, "shortest_distances_of_other_pairs_Å": {"Mg–Al": 3.78}, "lowest_mixture_of_other_formulas": [{"formula": "Y2MgAl", "space_group": "Fm-3m", "share_of_atoms": 0.5, "formation_energy_eV_per_atom": -0.319, "structure_is_from": "the Materials Project"}, {"formula": "LaAl", "space_group": "Cmcm", "share_of_atoms": 0.188, "formation_energy_eV_per_atom": -0.466, "structure_is_from": "the Materials Project"}, {"formula": "LaMg2", "space_group": "Fd-3m", "share_of_atoms": 0.188, "formation_energy_eV_per_atom": -0.15, "structure_is_from": "the Materials Project"}, {"formula": "La3Al", "space_group": "P6_3/mmc", "share_of_atoms": 0.125, "formation_energy_eV_per_atom": -0.259, "structure_is_from": "the Materials Project"}], "energy_above_that_mixture_meV_per_atom": 15}, "structure": {"cell": {"a": 7.568}, "sites": [["La", "4a", 0, 0, 0], ["Y", "4b", 0.5, 0.5, 0.5], ["Mg", "4c", 0.25, 0.25, 0.25], ["Al", "4d", 0.75, 0.75, 0.75]], "relaxed_in": "r²SCAN", "before_relaxation": {"source": "a calculated one from the Alexandria database", "space_group": "F-43m", "cell": {"a": 7.559}, "sites": [["La", "4a", 0, 0, 0], ["Y", "4b", 0.5, 0.5, 0.5], ["Mg", "4c", 0.25, 0.25, 0.25], ["Al", "4d", 0.75, 0.75, 0.75]]}}, "notes_on_the_results": {"notes": ["The formation energy is relative to double hcp La, hcp Y (ferromagnetic in r²SCAN, unlike the real metal; the moments lower that metal by about 40 meV per Y atom), hcp Mg and fcc Al.", "No lower state came from starting with parallel or opposed spins."]}, "run_times": {"relaxation_and_ground_state": ["The learned potential PET-MAD, first guess at the structure, which DFT may not use (4 atoms): 11 s on 4 vCPUs (AMD EPYC).", "r²SCAN single point, 9 runs: from 5 s (4 atoms, 432 k-points, light settings) to 17 s (8 atoms, 256 k-points, spin-polarised, light settings) on 4 vCPUs (AMD EPYC), summing to 79 s.", "r²SCAN relaxation, 2 runs (4 atoms): 7 s (7×7×7 k-mesh, 4 steps) and 12 s (2,000 k-points, 2 steps) on 4 vCPUs (AMD EPYC).", "r²SCAN single point with band energies (4 atoms, 432 k-points, bands at 72 k-points): 7 s on 4 vCPUs (AMD EPYC).", "Together these used 7.7 vCPU-minutes."]}}